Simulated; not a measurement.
{"formula": "BaSr3Ti4O12", "space_group": "P4/mmm", "property": "barrier to an ion's migration", "of": {"ion": "Ba", "charge": 2, "mechanism": "interstitial", "path": "the easiest"}, "method": {"name": "a search for hops in the learned potential PET-MAD, which gave no path to be calculated in r²SCAN", "program": "UPET 0.3.1 and ASE 3.30", "known_error": "For insulators' own interstitials we have compared only four barriers with measurements, and plain r²SCAN was 0.2 to 0.4 eV too low for F in three fluorites, and 0.06 for Ag in AgBr."}, "notes": ["The search ran in the learned potential PET-MAD, in a supercell of 80 atoms that repeats every 7.9 Å, with the crystal's lattice held. The interstitial and its saddles were then relaxed again in a cell of 320 atoms (15.7 Å), whose energies are given. The potential has no notion of charge.", "Within one search, any second potential only recalculates the energies, with no atom moved, and its figures aren't given here.", "The remaining notes are on the crystal's structure and ground state.", "The gap in r²SCAN is typically 20 to 30% too narrow, by our tests."], "caution": "Some of these results are doubtful; see the notes after them.", "structure": {"cell": {"a": 3.929, "c": 15.716}, "sites": [["Ba", "1a", 0, 0, 0], ["Sr", "1b", 0, 0, 0.5], ["Sr", "2g", 0, 0, 0.2524], ["Ti", "2h", 0.5, 0.5, 0.1288], ["Ti", "2h", 0.5, 0.5, 0.3762], ["O", "1c", 0.5, 0.5, 0], ["O", "1d", 0.5, 0.5, 0.5], ["O", "2h", 0.5, 0.5, 0.2522], ["O", "4i", 0, 0.5, 0.1305], ["O", "4i", 0, 0.5, 0.3762]], "relaxed_in": "r²SCAN", "starting_structure": "a calculated one from the Materials Project"}, "values": {"barrier_eV": null}, "ground_state": {"method": "r²SCAN", "program": "dft", "energy_above_hull_meV_per_atom": 4, "magnetic_order": "none"}, "notes_on_the_results": {"notes": ["No barrier is given, since in the learned potential PET-MAD the extra Ba takes a site of Sr and pushes that atom out, which would then move on in its place.", "In PET-MAD the perfect supercell is slightly unstable: relaxed from small random shifts, its atoms end up to 0.11 Å from their sites, and its energy falls by 1.2 meV per atom, or 0.09 eV in all. The hops are those of the distorted supercell, with one of each kind standing for the rest.", "The interstitial can rest in several forms. The lowest turned up only along one of the paths, and is at (0.00, 0.00, 0.50), with 12 O at 2.66 to 3.07 Å and 2 Sr at 2.73 Å (2 atoms of Sr have moved up to 2.7 Å). Form A, which is 1.74 eV higher, is at (0.00, 0.00, 0.43), with 4 O at 2.39 Å and 1 Sr at 2.56 Å (1 atom of Sr has moved 1.4 Å). Form B, which is 2.10 eV higher, is at (0.00, 0.00, 0.33), with 4 O at 2.38 Å and 1 Sr at 2.55 Å (1 atom of Sr has moved 1.4 Å). Form C, which is 2.16 eV higher, is at (0.00, 0.00, 0.19), with 4 O at 2.39 Å and 1 Sr at 2.56 Å (1 atom of Sr has moved 1.5 Å). Form D, which is 1.57 eV higher, is at (0.00, 0.29, 0.50), with 8 O at 2.38 to 2.77 Å and 2 Sr at 2.50 to 2.76 Å (1 atom of Sr has moved 1.4 Å).", "Energies are counted from the interstitial's lowest form. The interstitial's lowest hops are one from form A to form B, of 1.49 Å along c, with its saddle at 2.44 eV; one from form D to form D, of 1.64 Å along a, at 2.44 eV; one from form A to form B, of 4.19 Å in the bc plane, at 2.50 eV in the smaller cell; one from form B to form C, of 4.51 Å in the bc plane, at 2.62 eV in the smaller cell; one from form C to form C, of 3.93 Å along a, at 2.62 eV in the smaller cell. A saddle that is given only for the smaller cell couldn't be followed into the larger. Of 19 candidate hops, 10 were followed to a saddle. The search dropped 3 of the 19 beforehand, for lying over about 5 eV halfway or for sliding to another resting place.", "As the potential relaxes them, without DFT, the hops that it followed to a saddle cross the crystal in the ab plane at 2.50 eV, which fails a check and may be far off. That figure doesn't count as a value. Halfway along, and roughly relaxed by the potential in the smaller cell, one hop whose saddle wasn't reached lies at 1.56 eV (though its saddle is probably over 1.60). The search broke down there, so that is no result. Its band had its highest image at 2.91 eV when given up, which is no result either. Every barrier, place, length and energy here, but the perfect crystal's, comes from structures that the learned potential relaxed and DFT didn't."]}, "run_times": {"this_property": ["The learned potential PET-MAD, relaxations and nudged elastic bands for an interstitial's hops, then single points of the smaller cell in PET-OMat (81 atoms, at least 10 paths, minima and saddles relaxed again with 321 atoms): 4.9 h on 16 vCPUs (AMD EPYC)."]}}